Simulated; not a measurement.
{"formula": "NaInGe2Cl6", "space_group": "C2/c", "property": "Bader charges", "method": {"name": "r²SCAN+rVV10, with Bader's analysis of the density", "program": "our DFT code", "known_error": "In our tests on over 100 crystals, our DFT code's and VASP's mean charges of an element differed by 0.01 e in the median, and by about 0.3 e at most, in perchlorates, where our DFT code's match a calculation with all the electrons."}, "notes": ["A Bader charge is not an oxidation state: in a salt it's usually smaller, and in an alloy it also counts how the atoms share the space.", "Our own script averages the atoms' charges, and gives any maximum of the density on a bond between two like atoms of a non-metal or metalloid to those atoms.", "The remaining notes are on the crystal's structure and ground state.", "The gap of a halide in r²SCAN+rVV10 is typically 25 to 35% too narrow, by our tests."], "structure": {"cell": {"a": 14.359, "b": 9.048, "c": 11.071, "beta": 128.71}, "sites": [["Na", "4e", 0, 0.1902, 0.25], ["In", "4e", 0, 0.6907, 0.25], ["Ge", "8f", 0.1978, 0.0342, 0.1441], ["Cl", "8f", 0.0871, 0.1846, 0.5594], ["Cl", "8f", 0.1189, 0.4141, 0.2109], ["Cl", "8f", 0.1806, 0.043, 0.9146]], "relaxed_in": "r²SCAN+rVV10", "starting_structure": "a calculated one from the Alexandria database"}, "values": {"mean_charges_e": {"Na": 0.9, "In": 0.82, "Ge": 1.14, "Cl": -0.67}, "mean_basin_volumes_Å3": {"Na": 10.1, "In": 31.4, "Ge": 21.0, "Cl": 32.3}}, "ground_state": {"method": "r²SCAN+rVV10", "program": "our DFT code", "energy_above_hull_meV_per_atom": 129, "magnetic_order": "none"}, "run_times": {"this_property": ["Our DFT code, r²SCAN+rVV10 single point with Bader charges (20 atoms, 72 k-points): 18 s on 16 vCPUs (Intel Xeon)."]}}